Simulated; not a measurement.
{"formula": "LiAcPd2Ge2", "space_group": "P-3m1", "property": "orbital make-up of the electronic states", "method": {"name": "r²SCAN, with Löwdin's projections of the states", "program": "our DFT code", "known_error": "In our tests on 61 crystals, our DFT code and VASP agreed within 0.05 eV on a centre and 1 point on a share nine times in ten, but another choice of orbitals often changes a share by 10 to 60% of itself, and typically moves a centre by 0.1 eV, or by 0.3 for an early metal's d and 0.7 for a metal's p."}, "notes": ["Our DFT code projects the states on free atoms' orbitals, made orthogonal by Löwdin's method, and our own script averages over energy, so counts and shares are approximate.", "A shell's centre is the mean energy of the middle 80% of its filled states, over all its element's atoms, and its marks are the means around their 10% and 90% points. Its count includes its share of the bonds, so a formally empty shell has one too.", "Energies are from the Fermi level, and states are counted down to −12 eV, or −17 for Ac 6d, Ge 4s and Ge 4p. A shell may have gaps between its marks, so its centre is a mean and needn't be a level. Weight in a distant band can pull a mark far out, and the centre too.", "Densities of states are of both spins, and are converged to about 5%, except beside narrow peaks and in dips. Those at the Fermi level are averaged over about 0.1 eV, so beside a steep edge they take in its tail.", "The rest of the states lies in shells that aren't named, such as most elements' outer s, or in no orbital, as between the atoms. Most metals' empty p shells aren't projected on, so their neighbours' counts and shares take in part of that weight.", "The d shell of Ac is wide enough to take in part of the neighbours' states, so its weight in the filled states and at the Fermi level can be too high.", "The f shell of Ac is empty in the free atom, so its count is mixed in from other states, and its weight in the filled states and at the Fermi level depends much on the projection.", "The values leave out spin–orbit coupling."], "values": {"filled_shells": {"Ac 6d": {"electrons_per_atom": 2.1, "centre_eV": -2.64, "lower_mark_eV": -8.3, "upper_mark_eV": -0.4}, "Ac 5f": {"electrons_per_atom": 0.4, "centre_eV": -2.92, "lower_mark_eV": -8.8, "upper_mark_eV": -0.4}, "Pd 4d": {"electrons_per_atom": 9.3, "centre_eV": -3.53, "lower_mark_eV": -4.8, "upper_mark_eV": -2.0}, "Ge 4s": {"electrons_per_atom": 1.4, "centre_eV": -8.84, "lower_mark_eV": -9.8, "upper_mark_eV": -4.0}, "Ge 4p": {"electrons_per_atom": 3.0, "centre_eV": -2.92, "lower_mark_eV": -5.3, "upper_mark_eV": -0.6}}, "states_at_the_fermi_level_per_eV_per_atom": 0.4, "mean_states_per_eV_per_atom_in_ranges_from_the_fermi_level": {"−1.5 to 0 eV": 0.44, "−0.3 to 0 eV": 0.41, "0 to 0.3 eV": 0.42, "0 to 1.5 eV": 0.41}, "shares_at_the_fermi_level_percent": {"Ge 4p": 38, "Ac 6d": 25, "Pd 4d": 21, "Ac 5f": 4, "Ge 4s": 3, "the rest": 9}, "states_at_the_fermi_level_per_eV_per_atom_of_its_element": {"Ac 6d": 0.59, "Ac 5f": 0.11, "Pd 4d": 0.25, "Ge 4s": 0.034, "Ge 4p": 0.45}}, "structure": {"cell": {"a": 4.339, "c": 7.228}, "sites": [["Li", "1a", 0, 0, 0], ["Ac", "1b", 0, 0, 0.5], ["Pd", "2d", "1/3", "2/3", 0.1351], ["Ge", "2d", "1/3", "2/3", 0.7898]], "relaxed_in": "r²SCAN", "starting_structure": "a calculated one from the Alexandria database"}, "ground_state": {"method": "r²SCAN", "program": "our DFT code", "energy_above_hull_meV_per_atom": 0, "magnetic_order": "none"}, "notes_on_the_results": {"notes": ["Within 1.5 eV of the Fermi level the density of states, per eV and atom and averaged over about 0.1 eV, is highest (0.55) at +0.55 eV. Within 1.5 eV of the Fermi level it is lowest (0.17) at the upper end of that range."]}, "run_times": {"this_property": ["Our DFT code, r²SCAN single point with density of states (6 atoms, 500 k-points, 2,916-point k-mesh for the density of states): 16 s on 16 vCPUs (Intel Xeon)."]}}